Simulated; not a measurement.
{"formula": "TaVRuAl", "space_group": "F-43m", "property": "orbital make-up of the electronic states", "method": {"name": "r²SCAN, with Löwdin's projections of the states", "program": "our DFT code", "known_error": "In our tests on 61 crystals, our DFT code and VASP agreed within 0.05 eV on a centre and 1 point on a share nine times in ten, but another choice of orbitals often changes a share by 10 to 60% of itself, and typically moves a centre by 0.1 eV, or by 0.3 for an early metal's d and 0.7 for a metal's p."}, "notes": ["Our DFT code projects the states on free atoms' orbitals, made orthogonal by Löwdin's method, and our own script averages over energy, so counts and shares are approximate.", "A shell's centre is the mean energy of the middle 80% of its filled states, over all its element's atoms, and its marks are the means around their 10% and 90% points. Its count includes its share of the bonds, so a formally empty shell has one too.", "Energies are from the Fermi level, and states are counted down to −12 eV, or −17 for Ta 5d, V 3d and Al 3p. A shell may have gaps between its marks, so its centre is a mean and needn't be a level. Weight in a distant band can pull a mark far out, and the centre too.", "Densities of states are of both spins, and are converged to about 5%, except beside narrow peaks and in dips. Those at the Fermi level are averaged over about 0.1 eV, so beside a steep edge they take in its tail.", "The rest of the states lies in shells that aren't named, such as most elements' outer s, or in no orbital, as between the atoms. Most metals' empty p shells aren't projected on, so their neighbours' counts and shares take in part of that weight.", "These states are calculated without spin–orbit coupling, which would split Ta 5d.", "The remaining notes are on the crystal's structure and ground state.", "r²SCAN can give a metal moments that are too large, or that the real one lacks, and can choose the wrong order."], "structure": {"cell": {"a": 6.216}, "sites": [["Ta", "4a", 0, 0, 0], ["V", "4c", 0.25, 0.25, 0.25], ["Ru", "4d", 0.75, 0.75, 0.75], ["Al", "4b", 0.5, 0.5, 0.5]], "relaxed_in": "r²SCAN", "starting_structure": "a calculated one from the Alexandria database"}, "values": {"filled_shells": {"Ta 5d": {"electrons_per_atom": 3.9, "centre_eV": -2.98, "lower_mark_eV": -5.3, "upper_mark_eV": -1.4}, "V 3d": {"electrons_per_atom": 3.9, "centre_eV": -2.04, "lower_mark_eV": -4.3, "upper_mark_eV": -0.9}, "Ru 4d": {"electrons_per_atom": 7.4, "centre_eV": -3.07, "lower_mark_eV": -4.8, "upper_mark_eV": -1.4}, "Al 3p": {"electrons_per_atom": 2.4, "centre_eV": -3.46, "lower_mark_eV": -5.8, "upper_mark_eV": -1.3}}, "states_at_the_fermi_level_per_eV_per_atom": 0.037, "mean_states_per_eV_per_atom_in_ranges_from_the_fermi_level": {"−1.5 to 0 eV": 0.67, "−0.3 to 0 eV": 0.03, "0 to 0.3 eV": 0.14, "0 to 1.5 eV": 0.69}, "shares_at_the_fermi_level_percent": {"Ta 5d": 37, "V 3d": 37, "Ru 4d": 9, "Al 3p": 5, "the rest": 12}, "states_at_the_fermi_level_per_eV_per_atom_of_its_element": {"Ta 5d": 0.054, "V 3d": 0.054, "Ru 4d": 0.013, "Al 3p": 0.007}}, "ground_state": {"method": "r²SCAN", "program": "our DFT code", "energy_above_hull_meV_per_atom": 16, "magnetic_order": "ferromagnetic"}, "notes_on_the_results": {"notes": ["Within 1.5 eV of the Fermi level the density of states, per eV and atom and averaged over about 0.1 eV, is highest (1.98) at −1.35 eV. It stays above half of that from −1.58 to −1.12 eV, which reaches beyond those 1.5 eV. Within 1.5 eV of the Fermi level it is lowest (0.025) at −0.10 eV."]}, "run_times": {"this_property": ["Our DFT code, r²SCAN single point with density of states (4 atoms, 10×10×10 k-mesh, 18×18×18 k-mesh for the density of states, spin-polarised): 21 s on 4 vCPUs (AMD EPYC)."]}}